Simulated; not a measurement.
{"formula": "AgGaSiS4", "space_group": "I-4", "property": "point defect", "of": {"defect": "N on S's site"}, "method": {"name": "DD-RSH-CAM supercell at one k-point, with the atoms held where r²SCAN left them after a search in PBEsol, and corrected for its size", "program": "VASP 6.6.1, with our DFT code for the band gap and the permittivities, and pydefect 0.10.1 for the correction", "known_error": "Four deep acceptors' levels were 0.4 to 1.2 eV deeper than measured."}, "notes": ["Charges from +3 to −1 were calculated, in a supercell of 56 atoms whose images lie 11.5 Å apart. There, at one mean-value k-point, away from Γ, VASP relaxed 17 defect structures with PBEsol, and then, with r²SCAN, the best at each charge that the defect held. A relaxation stops, often at its first step in the second functional, once it is predicted to gain under 4 meV more in the first or 8 meV in the second, and that gain is counted. One that runs out of steps may have up to 50 meV left. The size correction (after Kumagai and Oba) uses a static permittivity of 8.1 to 8.2 by axis.", "Only the nearest neighbours are listed, so longer bonds may be left out.", "The remaining notes are on the crystal's structure and ground state.", "r²SCAN puts Cu's and Ag's filled d levels too high, so such a compound's gap is typically 0.6 to 1.1 eV too narrow, and can close."], "caution": "Some of these results are doubtful; see the notes after them.", "values": {"host_band_gap_eV": 4.28, "stable_charges": null, "transition_levels": [{"charges": "+2/0", "above_valence_band_eV": null, "below_conduction_band_eV": null}, {"charges": "0/-1", "above_valence_band_eV": 1.4, "below_conduction_band_eV": 2.88}]}, "structure": {"cell": {"a": 5.735, "c": 9.425}, "sites": [["Ag", "2a", 0, 0, 0], ["Ga", "2b", 0, 0, 0.5], ["Si", "2c", 0, 0.5, 0.25], ["S", "8g", 0.2093, 0.253, 0.3617]], "relaxed_in": "r²SCAN", "starting_structure": "a calculated one from the Alexandria database"}, "ground_state": {"method": "r²SCAN", "program": "our DFT code", "energy_above_hull_meV_per_atom": 0, "magnetic_order": "none"}, "notes_on_the_results": {"notes": ["VASP then ran DD-RSH-CAM on five of the defect's structures and on the perfect cell, with the atoms held. Those are the states that were stable in r²SCAN or might become so, and the hybrid hasn't tested any other charge. The valence-band top is the perfect cell's highest level, moved by r²SCAN's step from its k-point to the true top, and the gap of 4.3 eV is DD-RSH-CAM's by our DFT code. DD-RSH-CAM's share of exact exchange falls from 100% at short range to 18% at long range, which is the inverse of the crystal's electronic permittivity, and is half way between at 0.4 Å.", "At a charge of +1 it was run only without spin, between two states that have spin. So a lower state there may have been missed, and the level that skips it isn't settled.", "As the Fermi level rises through the gap, the defect's charge seems to go from +2 to 0, then −1. (+2/0) isn't settled, and came out 0.15 eV above the valence-band top and 4.13 eV below the conduction-band bottom. It takes more than one electron at once (negative U), and there the charge +1 lies 0.50 eV higher. (0/−1) lies 1.40 eV above the valence-band top and 2.88 eV below the conduction-band bottom.", "Counting from the valence-band top, the study from r²SCAN's energies, in HSE06's gap of 3.6 eV, has (0/−1) at 0.95 eV. That puts (0/−1) 2.61 eV below HSE06's conduction-band bottom. That study's energy at a charge of 0 isn't plain r²SCAN's, whose self-interaction tends to spread a carrier. The trapped hole's energy is taken from its orbital, as calculated in the same structure without that carrier.", "At a charge of −1, it has 1 Si at 1.66 Å, 1 Ga at 1.84 Å and 1 Ag at 2.23 Å, where S had 1 Si at 2.13 Å, 1 Ga at 2.29 Å and 1 Ag at 2.55 Å, and lies 0.4 Å off the site. At a charge of 0, with one unpaired electron and 74% of the atoms' spin on one N, it has 1 Si at 1.72 Å, 1 Ga at 1.92 Å and 1 Ag at 2.17 Å, where S had 1 Si at 2.13 Å, 1 Ga at 2.29 Å and 1 Ag at 2.55 Å, and lies 0.5 Å off the site. At a charge of +2, with one unpaired electron and 57% of the atoms' spin on one N, it has 1 S at 1.70 Å, 1 Si at 1.72 Å and 1 Ag at 2.21 Å, where S had 1 Si at 2.13 Å, 1 Ga at 2.29 Å and 1 Ag at 2.55 Å (of which 1 Ga is now 5.11 Å away), and lies 1.9 Å off the site, and one Ga atom has moved 1.1 Å away from the defect's site.", "At a charge of +2, DD-RSH-CAM leaves a force of 1.2 eV/Å, net of any in the perfect cell, on an atom, so that state might gain up to some tenths of an eV by relaxing. With self-interaction taken out, the study in r²SCAN traps a hole 0.95 eV from the valence-band top, at a charge of 0. Methods can differ by half an eV or more on such a carrier, even on one structure.", "That near the valence-band top, and at so high a charge, (+2/0) may not lie in the gap at all, given the error of the correction for the cell's size.", "No starting structure put a second hole into the first one's distortion, so a state with two may lie lower than any here, which would deepen its level or add one."]}, "run_times": {"this_property": ["Our DFT code, r²SCAN DFPT permittivity and Born charges with their ground state (7 atoms, 4×4×4 k-mesh, further k-points of its own for the field's response): 19 s on 4 vCPUs (AMD EPYC).", "Our DFT code, RPA@r²SCAN dielectric matrix at one q-point with its ground state (7 atoms, 4 k-points, 647 empty bands, 150 eV screening cutoff): 13 s on 16 vCPUs (AMD EPYC).", "Our DFT code, DD-RSH-CAM single point (7 atoms, 4×4×4 k-mesh): 15 s on 16 vCPUs (AMD EPYC).", "Our DFT code, DD-RSH-CAM's screened stand-in single point with band energies (7 atoms, 4×4×4 k-mesh, bands at 3 k-points): 40 s on 16 vCPUs (Intel Xeon).", "Our DFT code, r²SCAN single point (7 atoms, 4×4×4 k-mesh): 6 s on 4 vCPUs (AMD EPYC).", "Our DFT code, HSE06 single point with band energies (7 atoms, 4×4×4 k-mesh, bands at 3 k-points): 27 s on 16 vCPUs (AMD EPYC).", "Our DFT code, r²SCAN single point with band energies (7 atoms, 5×5×5 k-mesh, bands at 4 k-points): 7 s on 4 vCPUs (AMD EPYC).", "Our DFT code, r²SCAN DFPT Γ-point phonons, permittivity and Born charges with their ground state (7 atoms, 4×4×4 k-mesh, further k-points of its own for the field's response): 15 s on 16 vCPUs (AMD EPYC).", "pydefect, finite-size charge corrections, 26 runs: 2 s each on 4 vCPUs (Intel Xeon), summing to 52 s.", "Its runs, timed or not, include those on the perfect crystal, and the semilocal search for the defect's structures."]}}